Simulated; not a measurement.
{"formula": "Bi4O3(BO3)2", "space_group": "P2_1/c", "property": "relaxed structure and ground state", "method": {"name": "PBE", "program": "dft", "in_general": "The crystal is relaxed with density functional theory in a plane-wave PAW code, using PBE, a GGA functional, with spin. DFT starts from a learned potential's guess (PET-MAD or PET-OMat) where that lies near the starting structure, and from the starting structure too where the guess goes far. A few collinear magnetic orders are tried wherever a moment survives, and the relaxation keeps the starting symmetry unless such an order lowers it. All this is at 0 K, for perfectly ordered crystals, without zero-point energy, spin–orbit coupling, a Hubbard U or long-range dispersion forces.", "caveats": ["Spin–orbit coupling, which is left out, may narrow this gap. In our tests on 266 insulators with bismuth, pooled over methods from PBE and r²SCAN to hybrids and G₀W₀, it took 0.45 eV off the gap in the median, and up to 1.7."]}, "structure": {"cell": {"a": 11.302, "b": 6.683, "c": 11.231, "beta": 90.34}, "sites": [["Bi", "4e", 0.0021, 0.0793, 0.1583], ["Bi", "4e", 0.1556, 0.5641, 0.0207], ["Bi", "4e", 0.3034, 0.0507, 0.9895], ["Bi", "4e", 0.4924, 0.0161, 0.3479], ["B", "4e", 0.2516, 0.2365, 0.7657], ["B", "4e", 0.2765, 0.7427, 0.2449], ["O", "4e", 0.0013, 0.598, 0.8923], ["O", "4e", 0.1145, 0.6012, 0.5054], ["O", "4e", 0.1618, 0.6777, 0.2207], ["O", "4e", 0.1778, 0.2282, 0.8656], ["O", "4e", 0.2104, 0.1878, 0.1587], ["O", "4e", 0.3131, 0.7136, 0.8596], ["O", "4e", 0.3535, 0.7417, 0.6483], ["O", "4e", 0.3654, 0.167, 0.7826], ["O", "4e", 0.4208, 0.1568, 0.5126]], "relaxed_in": "PBE", "starting_structure": "a measured one from the Crystallography Open Database", "before_relaxation": {"space_group": "P2_1/c", "cell": {"a": 11.107, "b": 6.627, "c": 11.044, "beta": 91.04}, "sites": [["Bi", "4e", 0.0022, 0.0768, 0.1592], ["Bi", "4e", 0.157, 0.5622, 0.0187], ["Bi", "4e", 0.3053, 0.0476, 0.9915], ["Bi", "4e", 0.492, 0.0177, 0.3469], ["B", "4e", 0.2514, 0.2352, 0.7668], ["B", "4e", 0.2712, 0.742, 0.2476], ["O", "4e", 0.0024, 0.6053, 0.8942], ["O", "4e", 0.1194, 0.6055, 0.502], ["O", "4e", 0.16, 0.6795, 0.2197], ["O", "4e", 0.1788, 0.2291, 0.8674], ["O", "4e", 0.2108, 0.1861, 0.1593], ["O", "4e", 0.3112, 0.7092, 0.8597], ["O", "4e", 0.353, 0.7461, 0.6465], ["O", "4e", 0.3642, 0.1565, 0.7818], ["O", "4e", 0.4203, 0.1528, 0.5125]]}}, "values": {"volume_Å3_per_atom": 14.14, "density_g_per_cm3": 7.84, "formation_energy_eV_per_atom": -1.641, "band_gap_eV": 2.87, "least_direct_gap_eV": 2.87, "magnetic_order": "none"}, "measured": ["Measured at an unlisted temperature: a = 11.107 Å, b = 6.627 Å, c = 11.044 Å and β = 91.04° (Hyman and Perloff, Acta Crystallographica B, 1972; COD 2105402). The relaxed volume is 4.4% larger. In the measured cell, the relaxed fractional coordinates put every atom within 0.08 Å of its measured place."], "notes_on_the_results": {"notes": ["Relaxed Bi₄O₃(BO₃)₂: space group P2_1/c, 60 atoms in the primitive cell, 14.14 Å³ per atom, 7.84 g/cm³", "Neighbours: Bi1 has 7 O (5 at 2.23 to 2.46 and 2 at 2.88 to 2.90 Å) [2 more O at 3.31 Å]. Bi2 has 8 O (4 at 2.27 to 2.37 and 4 at 2.73 to 3.02 Å) [1 more O at 3.34 Å]. Bi3 has 7 O at 2.31 to 2.70 Å. Bi4 has 6 O at 2.18 to 2.66 Å. B1 and B2 have 3 O at 1.38 to 1.40 Å. O1 has 4 Bi (3 at 2.23 to 2.30 and 1 at 2.88 Å). O2 has 4 Bi at 2.26 to 2.46 Å. O3 has 1 B at 1.39 Å and 2 Bi at 2.37 and 2.40 Å. O4 and O7 have 1 B at 1.40 Å and 3 Bi (1 at 2.31 to 2.38 and 2 at 2.70 to 2.95 Å). O5 has 1 B at 1.38 Å and 3 Bi (1 at 2.36, 1 at 2.46 and 1 at 3.02 Å). O6 and O8 have 1 B at 1.38 Å and 3 Bi at 2.50 to 2.73 Å. O9 has 3 Bi (1 at 2.18, 1 at 2.23 and 1 at 2.38 Å). The shortest Bi–B distance is 2.86 Å and Bi–Bi 3.43 Å.", "Formation energy: −1.641 eV per atom, from rhombohedral Bi (space group R-3m), α-rhombohedral B (space group R-3m) and O₂ molecules.", "Magnetism: no moments survive from a start with parallel spins.", "Band gap (PBE): 2.87 eV, direct, at Γ. Spin–orbit coupling, which is left out, may narrow this gap. In our tests on 266 insulators with bismuth, pooled over methods from PBE and r²SCAN to hybrids and G₀W₀, it took 0.45 eV off the gap in the median, and up to 1.7."]}, "run_times": {"this_calculation": ["The learned potential PET-MAD, first guess at the structure, which DFT may not use (60 atoms): 16 s on 4 vCPUs (AMD EPYC).", "PBE single point, 2 runs (60 atoms): 27 s (12 k-points, spin-polarised) and 34 s (54 k-points) on 16 vCPUs.", "PBE relaxation (60 atoms, 12 k-points, 9 steps): 18 s on 16 vCPUs (AMD EPYC).", "PBE single point with band energies, 2 runs (60 atoms, 12 k-points): 12 s (bands at 5 k-points) and 37 s (bands at 51 k-points) on 16 vCPUs.", "Together these used 35 vCPU-minutes."]}}